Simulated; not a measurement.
{"formula": "K4CeSm3S8", "space_group": "R-3m", "property": "refractive index and optical absorption", "method": {"name": "r²SCAN+rVV10 by independent particles, moved to HSE06's gap, without excitons, local fields, phonons or spin–orbit coupling", "program": "our DFT code", "known_error": "We have no test on magnets or with 4f electrons held in the core, and in our tests on 54 other crystals with direct gaps over 1.2 eV, it missed the refractive index measured below the gap by 3% on average."}, "notes": ["Spin–orbit coupling, which is left out, splits a partly filled f shell, and may change the gap and this spectrum markedly.", "The onsets share the error of HSE06's gap. We have no test on such magnets, and in our tests on 44 magnetic insulators of 3d metals HSE06 missed the measured gap by 0.7 eV on average.", "The remaining notes are on the crystal's structure and ground state.", "Sm is calculated as trivalent, with its 4f electrons held in the core, so their moment and levels are left out. Its PAW file is pslibrary's, regenerated with an added f projector that was set by agreement with VASP.", "r²SCAN leaves the 4f electron of trivalent Ce at the Fermi level, which can make an insulator a metal. A partly filled 4f shell has several states in r²SCAN, and a calculation can end in one that is up to 0.1 eV per atom above the lowest. Sm's empty 4f level may really lie below the conduction band, and narrow the gap.", "Beside the open 4f shell of trivalent Ce, Eu or Yb, the gap in r²SCAN+rVV10 usually opens at the 4f levels, and was 4 to 8 times too narrow in our tests on five oxides.", "r²SCAN+rVV10 can choose the wrong magnetic order, or give one to a crystal that really has none."], "caution": "Some of these results are doubtful; see the notes after them.", "values": {"refractive_index_at_long_wavelengths": 2.01, "electronic_permittivity": 4.05, "refractive_index_at_589_nm": 2.07, "refractive_index_at_589_nm_by_polarisation": {"across c": 2.1, "along c": 1.99}, "birefringence_at_long_wavelengths": 0.094, "birefringence_at_589_nm": 0.108, "abbe_number": 25, "onset_of_direct_absorption_at_1_per_μm_eV": 3.17, "onset_above_band_gap_eV": 0.34, "onset_of_direct_absorption_at_10_per_μm_eV": 5.37, "direct_absorption_at_589_nm_per_μm": 0, "efficiency_of_an_ideal_solar_cell_0.5_μm_thick_by_direct_absorption_percent": 2.8}, "structure": {"cell": {"a": 8.274, "c": 21.824}, "sites": [["K", "3a", 0, 0, 0], ["K", "9e", 0.5, 0, 0], ["Ce", "3b", 0, 0, 0.5], ["Sm", "9d", 0.5, 0, 0.5], ["S", "6c", 0, 0, 0.236], ["S", "18h", 0.1646, 0.8354, 0.097]], "relaxed_in": "r²SCAN+rVV10", "starting_structure": "a calculated one from the Alexandria database"}, "ground_state": {"method": "r²SCAN+rVV10", "program": "our DFT code", "energy_above_hull_meV_per_atom": 1, "magnetic_order_without_the_4f_moments_of_Sm": "ferromagnetic", "kind_of_order_is_decided_in_this_method": false}, "notes_on_the_results": {"notes": ["Every transition is moved up by 2.16 eV, which makes the least direct gap 2.83 eV, as in HSE06. That is also its band gap, to within 0.02 eV. The calculated cell is nearly 4 copies of a smaller one, whose bands it folds together, so the least direct gap here may be an indirect gap of that smaller cell.", "The transition across r²SCAN+rVV10's least direct gap, at Γ in this cell's folded zone, is weak: its Kane energy 2|p|²/m is 0.03 eV, as a mean over polarisations (0.05 across c and 0.00 along c). That is summed over the 2 transitions within about 0.03 eV of the lowest. The first transition at that point whose mean Kane energy is 1 eV or more lies 2.40 eV higher.", "Direct absorption that is under 1 per μm, but can still matter in a thick piece, begins at the least direct gap of 2.83 eV.", "Some polarisation reaches 1 per μm at 3.13 eV, but from 3.46 to 5.21 eV none does, and only at 5.24 eV do they all. By axis, it is first reached at 3.13 eV across c and 5.24 eV along c. In between, the strongest absorption falls back to 0.24 per μm, at 4.75 eV.", "Up to 10 eV, the mean ε₂, smoothed by 0.1 eV, has peaks of 6.1 at 6.1 eV, 8.1 at 8.9 eV and 7.0 at 9.7 eV.", "Sunlight (AM1.5G) offers 2.9 mA/cm² above the band gap of 2.82 eV, of which a film 500 nm thick on a mirror, with no reflection at its front, absorbs 1.2. With only the radiative loss of a perfect absorber with that gap, a film's efficiency would be 2.8%. That is as uncertain as the absorption near the edge.", "The shift exceeds the gap that it corrects, so the strength of the absorption near the edge is uncertain. Where that absorption is strong, the index is uncertain too, even at long wavelengths. In a magnet one shift for all transitions is crude, and those within an ion's own shell, which colour many such crystals, are missing. The 4f electrons of Sm are held in the core, so every transition from or to them is missing, and the real crystal can absorb light below these onsets. r²SCAN+rVV10 misplaces the f levels of Ce, so the transitions from or to them are unreliable.", "A weaker band lies below the main absorption, and the onset at 1 per μm may be either's.", "The remaining notes are on the crystal's structure and ground state.", "The magnetic order is undecided, since the lowest states are too close to rank with confidence. The spins lie 8.3 Å or more apart and hardly couple, so they would be paramagnetic at all but the lowest temperatures."]}, "run_times": {"this_property": ["Our DFT code, HSE06 single point with band energies (16 atoms, 16 k-points, bands at 3 k-points, spin-polarised): 96 s on 16 vCPUs (AMD EPYC).", "Our DFT code, r²SCAN+rVV10 single point with independent-particle optics, 2 runs (16 atoms, 128 k-points, spin-polarised): 60 s (1 k-point for the optics, 52 empty bands) and 11 min (105 empty bands, k·p interpolation between the k-points) on 16 vCPUs (Intel Xeon).", "Together these used 3.7 vCPU-hours."]}}